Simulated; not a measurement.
{"formula": "C9H10N4S2", "space_group": "P-1", "property": "Bader charges", "method": {"name": "r²SCAN+rVV10, with Bader's analysis of the density", "program": "our DFT code", "known_error": "In our tests on over 100 crystals, our DFT code's and VASP's mean charges of an element differed by 0.01 e in the median, and by about 0.3 e at most, in perchlorates, where our DFT code's match a calculation with all the electrons."}, "notes": ["Sites are numbered by element in the order of the structure's list, and are given only where an element's atoms differ by 0.05 e or more.", "A Bader charge is not an oxidation state: in a salt it's usually smaller, and in an alloy it also counts how the atoms share the space.", "Our own script averages the atoms' charges, and gives any maximum of the density on a bond between two like atoms of a non-metal or metalloid to those atoms.", "The remaining notes are on the crystal's structure and ground state.", "In a crystal of molecules, the gap in r²SCAN+rVV10 was typically 35 to 45% narrower than by G₀W₀ in our tests."], "values": {"mean_charges_e": {"C": 0.35, "H": 0.17, "N": -1.32, "S": 0.23}, "charges_of_unlike_sites_e": {"C1": 0.46, "C2": -0.26, "C3": 0.33, "C4": 0.0, "C5": 0.45, "C6": 1.07, "C7": 0.41, "C8": -0.19, "C9": 0.87, "H1": 0.08, "H2": 0.11, "H3": 0.03, "H4": 0.02, "H5": 0.13, "H6": 0.1, "H7": 0.05, "H8": 0.16, "H9": 0.5, "H10": 0.5, "N1": -1.3, "N2": -1.37, "N3": -1.26, "N4": -1.35, "S1": 0.18, "S2": 0.28}, "mean_basin_volumes_Å3": {"C": 9.9, "H": 5.7, "N": 14.6, "S": 26.3}}, "structure": {"cell": {"a": 6.81, "b": 9.19, "c": 9.471, "alpha": 68.49, "beta": 72.32, "gamma": 73.67}, "sites": [["C", "2i", 0.0264, 0.176, 0.4811], ["C", "2i", 0.0875, 0.7186, 0.4414], ["C", "2i", 0.1881, 0.3624, 0.0768], ["C", "2i", 0.205, 0.0777, 0.0789], ["C", "2i", 0.2578, 0.2393, 0.0133], ["C", "2i", 0.2644, 0.1551, 0.607], ["C", "2i", 0.2729, 0.6456, 0.9447], ["C", "2i", 0.3871, 0.7151, 0.8038], ["C", "2i", 0.3945, 0.4344, 0.8433], ["H", "2i", 0.0308, 0.856, 0.5962], ["H", "2i", 0.0883, 0.3717, 0.1871], ["H", "2i", 0.0948, 0.063, 0.1918], ["H", "2i", 0.1328, 0.0578, 0.0004], ["H", "2i", 0.1859, 0.6993, 0.035], ["H", "2i", 0.2437, 0.6504, 0.4458], ["H", "2i", 0.3441, -0.0162, 0.0932], ["H", "2i", 0.4147, 0.8356, 0.7585], ["H", "2i", 0.4626, 0.1632, 0.7251], ["H", "2i", 0.4306, 0.958, 0.4016], ["N", "2i", 0.2241, 0.1044, 0.5072], ["N", "2i", 0.2768, 0.4875, 0.9667], ["N", "2i", 0.3879, 0.2851, 0.8668], ["N", "2i", 0.4437, 0.1064, 0.6566], ["S", "2i", 0.0573, 0.2968, 0.6726], ["S", "2i", 0.5057, 0.5845, 0.6939]], "relaxed_in": "r²SCAN+rVV10", "starting_structure": "a measured one from the Crystallography Open Database"}, "ground_state": {"method": "r²SCAN+rVV10", "program": "our DFT code", "energy_above_hull_meV_per_atom": 216, "magnetic_order": "none"}, "run_times": {"this_property": ["Our DFT code, r²SCAN+rVV10 single point with Bader charges (50 atoms, 80 k-points): 29 s on 16 vCPUs (AMD EPYC)."]}}